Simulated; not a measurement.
{"series": "SiH2I2* → SiH2I* + I* on C54-TiSi₂(111)", "what_changes": "the layer that covers the face", "about": "These values are gathered from the members' own records, and the series may have further members that aren't given here. A pair of members is compared in the methods that have both. The methods disagree on it if two put it in opposite orders, each by more than any stated margin, and it's otherwise too close to tell if one is within that margin. Signs are counted likewise. A percentage is null where the mean size is within the margin. Agreement between methods doesn't show that they're right.", "quantities": [{"quantity": "the top above the free molecule, in eV", "methods_and_checks": ["Plane-wave PAW DFT. rev-vdW-DF2 made the structures and vibrations, from starts that learned potentials proposed, and r²SCAN+rVV10, optB88-vdW and RPBE are single points on those structures. optB88-vdW is close kin to rev-vdW-DF2, so their agreement shows little. RPBE has no dispersion, so it binds large fragments too weakly, to the slab and to each other. A star marks what is adsorbed. Energies are electronic, with no zero-point energy unless they say so. PET-MAD ran with D3 dispersion. A covered cell keeps its whole layer, and no barrier to getting through that is counted. Against 15 barriers of small molecules on Ru, Rh, Ir and NiAl, derived from measurements (three are those of functionals that match molecular beams, one of them RPBE), the mean absolute error was 0.41 eV (46% of the mean size) in rev-vdW-DF2, 0.50 (55%) in r²SCAN+rVV10, 0.35 (39%) in optB88-vdW and 0.16 (18%) in RPBE. On average rev-vdW-DF2 put the 7 from the gas 0.56 eV (77%) too low, the 5 splittings on the surface 0.29 eV (31%) too low and the 3 recombinations 0.28 eV (22%) too high. In rev-vdW-DF2, 29 differences between them of over 0.2 eV (0.87 on average) were 58% off, and 86% had the right sign. So rev-vdW-DF2 missed our pass mark (0.2 eV and 25%, with differences under 50% off and 85% right in sign). RPBE met it. Trends between faces are barely tested. No measured case had a halogen, a precursor or a large ligand, or was on Mo or a silicide. That check is of clean faces. Among spectators only two values were checked, water's binding among O on Ru and CO's barrier to burning among O on Rh (with 0.44 of a layer, against the measured 0.5), and the mean absolute error was 0.18 eV (20% of the mean size) in rev-vdW-DF2, 0.33 (37%) in r²SCAN+rVV10, 0.18 (21%) in optB88-vdW and 0.27 (30%) in RPBE. These are too few for a pass."], "members": [{"member": "none", "r²SCAN+rVV10": -0.09, "optB88-vdW": -0.17, "RPBE": 0.59}, {"member": "C6H6*, 3 in the cell, or 1.7 a nm² (C6H6 is benzene, C6H6)", "note": "Its own record lists doubts.", "rev-vdW-DF2": -1.22, "r²SCAN+rVV10": -1.14, "optB88-vdW": -1.34, "RPBE": 0.04}, {"member": "N(CH3)2*, 5 in the cell, or 3.7 a nm²", "note": "Its own record lists doubts. ", "rev-vdW-DF2": 0.19, "r²SCAN+rVV10": 0.26, "optB88-vdW": 0.07, "RPBE": 1.8}, {"member": "(Cp)*, 7 in the cell, or 3.9 a nm² (Cp is cyclopentadienyl, C5H5)", "note": "On the lowest proposed path DFT found no saddle, and its start relaxed straight to the products. Its own record lists doubts. ", "rev-vdW-DF2": 0.31, "r²SCAN+rVV10": 0.34, "optB88-vdW": 0.48, "RPBE": 2.25}, {"member": "CH3CH(CH3)O*, 6 in the cell, or 4.4 a nm²", "note": "On the lowest proposed path DFT found no saddle, and its products relaxed straight back to the reactants. The path may rise further, so the barrier is a lower bound for it. Its own record lists doubts. ", "r²SCAN+rVV10": 0.92, "optB88-vdW": 0.69, "RPBE": 2.55}, {"member": "I*, 8 in the cell, or 5.9 a nm²", "note": "Its own record lists doubts. ", "rev-vdW-DF2": 0.78, "r²SCAN+rVV10": 1.01, "optB88-vdW": 0.83, "RPBE": 2.62}, {"member": "Si*, 12 in the cell, or 8.8 a nm²", "note": "Its own record lists doubts.", "r²SCAN+rVV10": -0.08, "optB88-vdW": -0.22, "RPBE": 0.84}, {"member": "Cl*, 14 in the cell, or 10.3 a nm²", "note": "In DFT a rough band between a minimum of the reactants and one of the products showed no saddle above both, so the top is the highest minimum on it. Its own record lists doubts. ", "r²SCAN+rVV10": 2.05, "optB88-vdW": 1.71, "RPBE": 3.39}, {"member": "F*, 21 in the cell, or 15.4 a nm²", "note": "Its own record lists doubts. ", "r²SCAN+rVV10": 2.23, "optB88-vdW": 1.85, "RPBE": 3.22}, {"member": "Ti*, 24 in the cell, or 17.6 a nm²", "note": "On the lowest proposed path DFT found no saddle, and its start relaxed straight to the products. Its own record lists doubts.", "rev-vdW-DF2": -1.02, "r²SCAN+rVV10": -1.02, "optB88-vdW": -1.08, "RPBE": -0.46}]}]}